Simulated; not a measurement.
{"material": "amorphous C₇₅H₁₅Si₁₀ at 2.399 g/cm³", "nominal_atomic_percent": {"C": 75.0, "H": 15.0, "Si": 10.0}, "how_its_cells_were_made": "Learned potentials (NEPs) cooled 6 melts of about 111 atoms (starting temperature 4000 K) at 140 K/ps, at the stated density. Of several coolings of each, the amorphous one of lowest energy was annealed by the learned potential PET-MAD. The amorphous ones were 4 from NEP89. VASP, in r²SCAN+rVV10 without spin, then relaxed each glass's atoms at 0 K. Springs hindered gas molecules from forming while it was hot. The density is an input. So fast a quench leaves far more dangling bonds than a real film has, and the composition may really crystallise or unmix.", "cell": "Number 3 of 4. One cell's values scatter about the glass's.", "atoms_in_the_cell": {"C": 85, "H": 18, "Si": 11}, "structure": {"method": "A learned potential's quench, last relaxed in r²SCAN+rVV10 by our DFT code.", "cubic_cell_side_angstrom": 9.772, "positions_angstrom": {"C": [[0.0, 0.91, 5.97], [7.47, 3.57, 9.35], [5.78, 2.67, 6.65], [9.47, 0.88, 8.3], [0.49, 4.71, 4.77], [9.65, 6.97, 5.66], [9.16, 3.77, 2.87], [7.74, 6.39, 7.82], [7.95, 9.76, 3.73], [7.85, 3.76, 0.98], [2.52, 9.68, 5.71], [8.66, 3.99, 8.32], [3.81, 3.25, 0.66], [6.41, 7.24, 1.39], [0.16, 1.3, 4.58], [9.33, 9.4, 6.31], [0.81, 9.28, 1.8], [2.99, 6.71, 5.11], [5.33, 9.0, 5.68], [4.05, 3.62, 3.05], [7.09, 8.03, 2.39], [0.63, 5.87, 0.76], [9.27, 9.18, 7.78], [5.44, 2.04, 9.08], [9.26, 6.17, 9.69], [3.2, 5.7, 4.02], [6.32, 5.13, 6.4], [6.24, 4.37, 8.8], [1.86, 8.78, 8.62], [0.37, 1.51, 9.65], [6.02, 5.89, 5.35], [0.85, 6.97, 1.58], [3.53, 0.14, 0.68], [3.7, 4.4, 4.22], [8.97, 5.56, 8.32], [4.77, 2.72, 5.56], [6.47, 0.79, 1.71], [6.51, 5.86, 1.16], [0.49, 8.14, 8.37], [8.54, 6.1, 3.62], [5.59, 5.36, 0.03], [9.31, 7.72, 9.66], [2.9, 9.31, 3.41], [0.67, 1.51, 7.25], [1.91, 8.63, 2.73], [9.5, 5.93, 4.68], [2.63, 6.03, 2.76], [6.95, 1.96, 9.25], [1.19, 2.32, 4.19], [6.49, 1.26, 6.55], [4.83, 2.43, 3.08], [8.42, 8.44, 4.22], [0.04, 0.8, 2.19], [8.87, 3.03, 1.67], [8.19, 3.38, 6.98], [8.01, 7.41, 3.39], [6.38, 5.61, 7.82], [5.42, 1.87, 1.91], [2.57, 5.02, 1.75], [9.55, 1.77, 1.26], [9.22, 0.78, 3.54], [3.45, 3.94, 1.84], [7.19, 0.96, 0.56], [1.63, 4.93, 0.67], [9.14, 8.26, 5.41], [5.5, 0.15, 6.68], [3.99, 3.86, 5.54], [0.18, 8.12, 1.15], [6.88, 3.75, 6.22], [8.31, 4.95, 2.84], [1.86, 7.2, 2.51], [3.9, 3.67, 7.99], [3.12, 7.94, 9.09], [3.74, 6.68, 8.38], [0.43, 3.62, 3.88], [4.87, 2.36, 0.66], [7.04, 9.42, 2.57], [4.74, 1.82, 4.4], [5.27, 6.44, 8.7], [3.49, 4.32, 6.8], [5.29, 3.19, 8.1], [3.19, 3.65, 9.19], [4.19, 9.0, 9.51], [7.41, 4.87, 1.73], [1.86, 4.1, 9.3]], "H": [[7.88, 6.59, 6.76], [6.14, 8.94, 4.96], [5.33, 0.93, 4.48], [8.98, 3.41, 6.24], [7.4, 0.51, 4.51], [1.96, 7.06, 4.92], [1.57, 9.21, 5.45], [1.17, 4.59, 5.6], [7.09, 3.6, 5.16], [3.98, 0.42, 1.6], [6.93, 1.31, 5.56], [5.72, 6.91, 5.5], [8.4, 5.96, 0.53], [8.0, 0.26, 0.42], [4.7, 5.05, 0.55], [6.1, 5.52, 4.34], [2.83, 7.54, 0.29], [3.26, 5.89, 8.96]], "Si": [[0.57, 3.03, 8.51], [2.72, 1.22, 4.32], [3.68, 8.46, 4.99], [0.58, 6.51, 7.32], [4.48, 0.59, 8.21], [2.29, 0.46, 7.42], [1.75, 0.24, 0.27], [2.83, 6.04, 6.87], [7.83, 8.16, 8.6], [5.77, 8.02, 9.61], [7.87, 1.65, 7.69]]}}, "density": {"method": "It's an input.", "g_per_cm3": 2.4}, "pressure": {"method": "The static pressure at that density, in r²SCAN+rVV10 by our DFT code.", "known_error": "It was within 1.5 GPa of VASP's in 19 films. It depends on the quench, and isn't a prediction of a deposited film's stress.", "gpa": 0.8}, "thermal_conductivity": {"method": "Calculated by the harmonic theory of Allen and Feldman, in r²SCAN+rVV10 without spin, by our plane-wave PAW DFT code. That relaxed the cell's atoms again at its volume, to 0.003 eV/Å, and found its force constants by perturbation theory, at 500 eV and the k-point (¼, ¼, ¼). They were interpolated to 4×4×4 wavevectors. The long-ranged forces of the Born charges are left out in this cell, where the filled and empty levels at that k-point, which may be a defect's, lie within 0.5 eV, and the levels there are smeared by 0.05 eV. A mode's diffusivity sums its couplings to the others by the heat flux, and we gave that sum's delta function a Gaussian's standard deviation of 2.4 meV, which is four spacings of the lower half of the modes. The modes have Bose–Einstein statistics, and the structure is frozen at every temperature. Anharmonicity, the long free paths of sound waves, any electrons' heat and a film's interfaces are left out.", "known_error": "It failed its check, and can read far too low. For 17 films of silicon nitride, silicon and carbon at room temperature, it gave a median 0.7 of the measured value, and 0.4 to 1.0 for eight in ten. It told them apart no better than one constant does. Hydrogenated silicon came out at a third of the measured value, and a bulk diamond-like carbon at under a tenth. Three carbon films read 0.8 to 1.5 at room temperature, and 0.4 to 0.9 at 100 K.", "cautions": ["Some of these results are doubtful; see the notes after them."], "at_300_k_w_per_m_k": 1.39, "along_x_y_and_z_at_300_k_w_per_m_k": [1.07, 1.56, 1.55], "by_temperature_w_per_m_k": {"100 K": 0.428, "150 K": 0.729, "200 K": 0.994, "250 K": 1.21, "300 K": 1.39, "400 K": 1.64, "500 K": 1.81, "600 K": 1.92}, "notes_on_the_results": {"cautions": ["In this cell, halving or doubling the Gaussian changes the value at 100 K by 20%."]}}, "notes_on_the_results": {"remarks": ["2 of the 6 melts ended with crystallites or stacked layers, and are left out."]}, "run_times": ["r²SCAN+rVV10 relaxation, perturbation theory and Allen–Feldman sums in our DFT code (114 atoms): 449 s on 16 vCPUs (AMD EPYC)."]}